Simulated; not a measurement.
{"formula": "Y2Ni9Ga", "space_group": "Cmmm", "property": "orbital make-up of the electronic states", "method": {"name": "r²SCAN, with Löwdin's projections of the states", "program": "our DFT code", "known_error": "In our tests on 61 crystals, our DFT code and VASP agreed within 0.05 eV on a centre and 1 point on a share nine times in ten, but another choice of orbitals often changes a share by 10 to 60% of itself, and typically moves a centre by 0.1 eV, or by 0.3 for an early metal's d and 0.7 for a metal's p."}, "notes": ["Our DFT code projects the states on free atoms' orbitals, made orthogonal by Löwdin's method, and our own script averages over energy, so counts and shares are approximate.", "A shell's centre is the mean energy of the middle 80% of its filled states, over all its element's atoms, and its marks are the means around their 10% and 90% points. Its count includes its share of the bonds, so a formally empty shell has one too.", "Energies are from the Fermi level, and states are counted down to −12 eV, or −17 for Y 4d, Ga 4s and Ga 4p. A shell may have gaps between its marks, so its centre is a mean and needn't be a level. Weight in a distant band can pull a mark far out, and the centre too.", "Densities of states are of both spins, and are converged to about 5%, except beside narrow peaks and in dips. Those at the Fermi level are averaged over about 0.1 eV, so beside a steep edge they take in its tail.", "The rest of the states lies in shells that aren't named, such as most elements' outer s, or in no orbital, as between the atoms. Most metals' empty p shells aren't projected on, so their neighbours' counts and shares take in part of that weight.", "The d shell of Y is wide enough to take in part of the neighbours' states, so its weight in the filled states and at the Fermi level can be too high."], "caution": "The crystal's structure or ground state is in some doubt; see the notes after the results.", "values": {"filled_shells": {"Y 4d": {"electrons_per_atom": 2.2, "centre_eV": -2.77, "lower_mark_eV": -5.3, "upper_mark_eV": -0.7}, "Ni 3d": {"electrons_per_atom": 8.9, "centre_eV": -1.89, "lower_mark_eV": -3.5, "upper_mark_eV": -0.6}, "Ga 4s": {"electrons_per_atom": 1.3, "centre_eV": -7.51, "lower_mark_eV": -9.0, "upper_mark_eV": -3.0}, "Ga 4p": {"electrons_per_atom": 2.6, "centre_eV": -3.66, "lower_mark_eV": -5.9, "upper_mark_eV": -1.1}}, "states_at_the_fermi_level_per_eV_per_atom": 0.72, "mean_states_per_eV_per_atom_in_ranges_from_the_fermi_level": {"−1.5 to 0 eV": 1.93, "−0.3 to 0 eV": 0.83, "0 to 0.3 eV": 0.66, "0 to 1.5 eV": 0.58}, "shares_at_the_fermi_level_percent": {"Ni 3d": 78, "Y 4d": 8, "Ga 4p": 4, "the rest": 11}, "states_at_the_fermi_level_per_eV_per_atom_of_its_element": {"Y 4d": 0.34, "Ni 3d": 0.74, "Ga 4s": 0.038, "Ga 4p": 0.31}}, "structure": {"cell": {"a": 4.883, "b": 8.389, "c": 7.909}, "sites": [["Y", "4k", 0, 0, 0.2375], ["Ni", "2b", 0.5, 0, 0], ["Ni", "4e", 0.25, 0.25, 0], ["Ni", "4f", 0.25, 0.25, 0.5], ["Ni", "8n", 0, 0.3312, 0.2483], ["Ga", "2c", 0.5, 0, 0.5]], "relaxed_in": "r²SCAN", "starting_structure": "a calculated one, made by putting other elements into a structure from the Materials Project or the Crystallography Open Database and relaxing it with the learned potential PET-OMat"}, "ground_state": {"method": "r²SCAN", "program": "our DFT code", "energy_above_hull_meV_per_atom": 4, "magnetic_order": "ferromagnetic"}, "notes_on_the_results": {"notes": ["Within 1.5 eV of the Fermi level the density of states, per eV and atom and averaged over about 0.1 eV, is highest (3.24) at −0.90 eV. It stays above half of that from −1.38 to −0.48 eV. Within 1.5 eV of the Fermi level it is lowest (0.48) at +0.50 eV.", "The remaining notes are on the crystal's structure and ground state.", "DFT often gives a metal weak moments that the real one lacks, so this one's may not be real."]}, "run_times": {"this_property": ["Our DFT code, r²SCAN single point with density of states (12 atoms, 405 k-points, 2,304-point k-mesh for the density of states, spin-polarised): 1.9 min on 16 vCPUs (AMD EPYC)."]}}